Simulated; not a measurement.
{"formula": "NaMgF3", "space_group": "Pnma", "property": "the elastic constants, and the bulk, shear and Young's moduli", "method": {"name": "small strains, starting from the crystal as relaxed in PBE+D3", "program": "our DFT code", "run_in": "PBE+D3", "as_run": ["Our DFT code strained the relaxed crystal, in PBE+D3."], "in_general": "The cell is strained slightly along each independent direction, its atoms are relaxed, and the elastic constants are read from the stresses, in the ground state's own method and magnetic order. The moduli are Hill's means for a dense polycrystal at 0 K. They say how a perfect crystal gives at first, and nothing of when it yields or breaks. Our DFT code, VASP or ABINIT gives the forces and stresses, and our own scripts fit the constants to them. Outside our DFT code they also relax the atoms, and they correct VASP's stress for its cutoff."}, "notes": ["Our DFT code strained the relaxed crystal, in PBE+D3."], "values": {"bulk_modulus_in_GPa": 72, "shear_modulus_in_GPa": 43, "Young's_modulus_in_GPa": 108}, "structure": {"cell": {"a": 5.526, "b": 7.693, "c": 5.368}, "sites": [["Na", "4c", 0.0498, 0.25, 0.4874], ["Mg", "4a", 0, 0, 0], ["F", "4c", 0.469, 0.25, 0.5949], ["F", "8d", 0.2037, 0.5496, 0.7007]], "relaxed_in": "PBE+D3", "starting_structure": "a measured one from the Crystallography Open Database"}, "notes_on_the_results": {"notes": ["Elastic constants in GPa (atoms relaxed under strains of about 1%, x along a and y in the plane of a and b): C₁₁ = 137, C₁₂ = 41.9, C₁₃ = 50.0, C₂₂ = 135, C₂₃ = 37.5, C₃₃ = 120, C₄₄ = 39.2, C₅₅ = 45.6, C₆₆ = 44.1.", "A polycrystal, by Hill's mean: bulk modulus 72.1 GPa, shear modulus 43.1 GPa, Young's modulus 108 GPa, Poisson's ratio 0.25."]}, "run_times": {"this_calculation": ["Our DFT code, PBE+D3 relaxation in a fixed cell for the elastic constants, 7 runs (20 atoms, 90 k-points): from 4 s (1 step) to 26 s (4 steps) on 16 vCPUs (Intel Xeon), summing to 1.9 min."]}}